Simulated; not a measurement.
{"material": "Cu3Al", "space_group": "Pmmn (59)", "method": "Plane-wave PAW DFT in our DFT code, on a perfect, fully ordered crystal, which may really be disordered, or stable only at another pressure or temperature. The main method, r²SCAN, relaxed it at 0 K within its space group, and searched its primitive cell for a lower electronic or magnetic state. Its Fermi surface is in r²SCAN, PBEsol, LAK (the meta-GGA of Lebeda, Aschebrock and Kümmel) and HSE06, all from that structure and any moments, with no further search. Spin–orbit coupling is left out unless it's named. The interpolated bands were cut into sheets at a row of energies, for a thermal mean at 295 K, and Chambers's formula was summed over the electrons' semiclassical orbits on them, without magnetic breakdown. Except in any section on phonons, the scattering isn't calculated. Every state is assumed to have either the same mean free path λ or the same relaxation time, whose size then cancels from the weak-field Hall coefficient. In r²SCAN, PBEsol, LAK and HSE06 the sheets are the program's coarser ones, since the run with the usual ones failed. The Hall tensors for assumed scattering in r²SCAN, PBEsol, LAK and HSE06, at 295 K, and any bands' parts of them, come instead from further runs, in which our own code summed the weak-field limit of Chambers's formula over the sheets' triangles, with no orbits. Those sheets were cut at the usual accuracy, though in PBEsol, LAK and HSE06 without the program's optional refinement.", "definitions": "The Hall tensor R is that of E = (R B) × J, and is negative for electrons. Its mean is a third of its trace. The Hall density is 1/|eR|, from that mean, and counts the carriers only for a single round pocket. ρλ is the resistivity times an equal path, and its mean is that of the mean conductivity. The Hall mobility is the size of the mean R over the mean resistivity, so in an anisotropic metal it mixes directions. It's left out where the anisotropy is extreme, or puts it above the mobility for every choice of axes. The ballistic conductance is per area of the named plane. x lies along a, y in the plane of a and b, and z at right angles to both.", "tests": "Our tests, as shares of a Hall tensor's largest component (or of 0.5e-10 m³/C, if that is more), for assumed scattering: in the main method, finer meshes and sheets moved about 4,000 metals' tensors at 0 K by a median 0.3%, about one in 100 by over 10%, and the worst by 56%. Our own sum over the triangles stands in for the orbits where the usual sheets failed, where ρλ differs over tenfold between directions, or where the tensors at 0 and 295 K lie very far apart. In PBEsol, VASP with BoltzTraP2 repeated 131 cells of up to 8 atoms within a median 2.5% for equal paths and 5% for equal times, though a tenth were over about 20% off, and the worst 73%. The finer settings moved the mean transverse magnetoresistance at 100 T nm by a median 0.3% of itself and up to 20%, where it's over 0.001%. HSE06's k-mesh is twice as coarse as the others', and neither it nor the phonons' meshes were tested.", "lab_check": "Our Hall coefficients missed their lab check, which was fixed beforehand for equal paths. In 15 nonmagnetic compounds at room temperature, two of them silicides and none an aluminide, the main method's differed from the measured ones by a median 59%, with one sign wrong, and 5 of 14 elements' signs were wrong too. For equal times the compounds' differed by 57%, with no sign wrong. With the phonons' own scattering they differed by 39%, with no sign wrong, in the 14 that gave a value. Most of the measurements are of films or were read off figures, and three doubtful ones were left out. Other studies of three of our worst misses, which we looked for only afterwards, differ from those used by up to tenfold and lie nearer to ours, so these figures may overstate our errors up to twofold.", "series": ["The Al–Cu system: Hall coefficients", "Crystals in Pmmn with 2+4 Cu and 2 X in the primitive cell: Hall coefficients"], "doubts": ["Some of these results are doubtful; see the notes after them."], "with_the_phonons'_scattering": {"method": "The linearised Boltzmann equation was solved at 295 K, at each functional's own 0 K lattice and without spin–orbit coupling, with harmonic phonons and their couplings from density-functional perturbation theory. It leaves out thermal expansion, anharmonicity, defects and all other scattering. The mean free path is ρλ over the resistivity, averaged over three axes.", "by_method": {"r²SCAN": {"Hall_coefficient_1e-10_m3_C": {"field along a": 1.77, "field along b": -0.046, "field along c": 0.202, "mean": 0.643}, "resistivity_uohm_cm": {"along a": 3.47, "along b": 5.18, "along c": 5.16, "mean": 4.44}, "mean_free_path_nm": 17.2, "Hall_mobility_cm2_V_s": 14.0, "cell_lengths_A": [4.187, 5.139, 4.477]}}, "the_resistivity's_lab_check": "This method missed its lab check. At room temperature the main method differed from the measured phonon-limited resistivities of 10 compounds by a factor of 1.6 on average (7 too low). Studies of one compound can differ by 70%. It differed from 16 less certain values, most of which include defects' resistance, by a factor of 1.9 on average (15 too low)."}, "Hall_coefficient_at_295_K_for_assumed_scattering_1e-10_m3_C": {"r²SCAN": {"equal_mean_free_paths": {"field along a": 0.581, "field along b": 0.454, "field along c": 0.401, "mean": 0.478}, "equal_relaxation_times": {"field along a": 1.43, "field along b": 0.084, "field along c": 0.203, "mean": 0.573}}, "PBEsol": {"equal_mean_free_paths": {"field along a": 0.585, "field along b": 0.447, "field along c": 0.411, "mean": 0.481}, "equal_relaxation_times": {"field along a": 1.34, "field along b": 0.069, "field along c": 0.187, "mean": 0.531}}, "LAK": {"equal_mean_free_paths": {"field along a": 0.75, "field along b": 0.451, "field along c": 0.356, "mean": 0.519}, "equal_relaxation_times": {"field along a": 1.59, "field along b": 0.107, "field along c": 0.207, "mean": 0.635}}, "HSE06": {"equal_mean_free_paths": {"field along a": 0.501, "field along b": 0.439, "field along c": 0.396, "mean": 0.445}, "equal_relaxation_times": {"field along a": 1.29, "field along b": 0.032, "field along c": 0.12, "mean": 0.481}}}, "its_mean_for_equal_paths": {"sign": "All 4 methods with a value have it positive, though they share that assumption.", "range_across_methods_1e-10_m3_C": 0.074, "as_percent_of_their_mean_size": 15.0}, "from_that_mean": {"r²SCAN": {"sign": "as of holes", "Hall_density_1e22_per_cm3": 13.0, "Hall_density_per_atom": 1.57, "Hall_mobility_for_each_nm_of_path_cm2_V_s": 0.622}, "PBEsol": {"sign": "as of holes", "Hall_density_1e22_per_cm3": 13.0, "Hall_density_per_atom": 1.56, "Hall_mobility_for_each_nm_of_path_cm2_V_s": 0.633}, "LAK": {"sign": "as of holes", "Hall_density_1e22_per_cm3": 12.0, "Hall_density_per_atom": 1.45, "Hall_mobility_for_each_nm_of_path_cm2_V_s": 0.665}, "HSE06": {"sign": "as of holes", "Hall_density_1e22_per_cm3": 14.0, "Hall_density_per_atom": 1.69, "Hall_mobility_for_each_nm_of_path_cm2_V_s": 0.583}}, "by_band_in_r²SCAN_for_equal_paths": {"about": "The bands near the Fermi level, upwards in energy, but for those with next to no part. Two that a screw axis sticks together on a face of the zone count as one.", "bands": [{"percent_of_the_conductivity": 56.9, "part_of_the_mean_Hall_coefficient_1e-10_m3_C": 0.95}, {"percent_of_the_conductivity": 43.1, "part_of_the_mean_Hall_coefficient_1e-10_m3_C": -0.475}]}, "magnetoresistance": {"about": "The rise of the resistivity in a field, in % and to no finer than 0.001, for equal paths. It depends only on the field times the path. A mean is over fields and currents along x, y and z. These values have no lab check.", "transverse_mean": {"r²SCAN": {"100 T nm": 1.8, "1000 T nm": 37.0}, "PBEsol": {"100 T nm": 1.9, "1000 T nm": 38.0}, "LAK": {"100 T nm": 1.8, "1000 T nm": 35.0}, "HSE06": {"100 T nm": 1.9, "1000 T nm": 37.0}}, "longitudinal_mean": {"r²SCAN": {"100 T nm": 0.84, "1000 T nm": 15.0}, "PBEsol": {"100 T nm": 0.86, "1000 T nm": 16.0}, "LAK": {"100 T nm": 0.84, "1000 T nm": 15.0}, "HSE06": {"100 T nm": 0.91, "1000 T nm": 16.0}}, "in_r²SCAN_at_100_T_nm": {"field along x": {"current along x": 0.63, "current along y": 2.3, "current along z": 2.0}, "field along y": {"current along x": 0.83, "current along y": 1.1, "current along z": 1.4}, "field along z": {"current along x": 1.2, "current along y": 3.1, "current along z": 0.8}}}, "Fermi_surface": {"r²SCAN": {"rho_lambda_1e-16_ohm_m2": {"along a": 6.8, "along b": 8.56, "along c": 7.93, "mean": 7.69}, "mean_speed_1e5_m_s": 10.5, "ballistic_conductance_1e15_S_m2": {"(001)": 0.933, "(100)": 1.05, "(010)": 0.941, "(110)": 0.997, "(101)": 1.01, "(011)": 0.959, "(111)": 0.983}}, "PBEsol": {"rho_lambda_1e-16_ohm_m2": {"along a": 6.8, "along b": 8.39, "along c": 7.78, "mean": 7.6}, "mean_speed_1e5_m_s": 10.0, "ballistic_conductance_1e15_S_m2": {"(001)": 0.946, "(100)": 1.06, "(010)": 0.956, "(110)": 1.01, "(101)": 1.02, "(011)": 0.975, "(111)": 0.995}}, "LAK": {"rho_lambda_1e-16_ohm_m2": {"along a": 6.74, "along b": 8.83, "along c": 8.14, "mean": 7.81}, "mean_speed_1e5_m_s": 10.5, "ballistic_conductance_1e15_S_m2": {"(001)": 0.913, "(100)": 1.06, "(010)": 0.917, "(110)": 0.989, "(101)": 1.0, "(011)": 0.938, "(111)": 0.97}}, "HSE06": {"rho_lambda_1e-16_ohm_m2": {"along a": 6.71, "along b": 8.51, "along c": 7.92, "mean": 7.64}, "mean_speed_1e5_m_s": 12.7, "ballistic_conductance_1e15_S_m2": {"(001)": 0.936, "(100)": 1.06, "(010)": 0.947, "(110)": 1.01, "(101)": 1.02, "(011)": 0.963, "(111)": 0.991}}}, "at_0_K": {"Hall_coefficient_1e-10_m3_C": {"r²SCAN": {"equal_mean_free_paths": {"field along a": 0.626, "field along b": 0.461, "field along c": 0.398, "mean": 0.495}, "equal_relaxation_times": {"field along a": 1.45, "field along b": 0.091, "field along c": 0.206, "mean": 0.582}}}, "largest_change_of_a_component_with_finer_meshes_and_sheets_in_r²SCAN": {"equal_mean_free_paths": {"1e-10_m3_C": 0.001, "percent_of_the_largest_component": 0.2}, "equal_relaxation_times": {"1e-10_m3_C": 0.002, "percent_of_the_largest_component": 0.1}}}, "copper_calculated_likewise": {"Hall_coefficient_at_295_K_1e-10_m3_C": {"with_the_phonons'_scattering": {"r²SCAN": -0.399, "PBEsol": -0.389, "RPBE": -0.477}, "equal_mean_free_paths": {"r²SCAN": -0.357, "PBEsol": -0.358, "LAK": -0.35, "HSE06": -0.375}, "equal_relaxation_times": {"r²SCAN": -0.452, "PBEsol": -0.453, "LAK": -0.444, "HSE06": -0.472}}, "transverse_magnetoresistance_at_100_T_nm_percent": {"r²SCAN": 0.027, "PBEsol": 0.027, "LAK": 0.027, "HSE06": 0.028}}, "structure_in_r²SCAN": {"conventional_cell": {"lengths_A": [4.1873, 5.1386, 4.4771], "angles_deg": [90.0, 90.0, 90.0]}, "primitive_vectors_A": [[4.1873, 0.0, 0.0], [0.0, 5.1386, 0.0], [0.0, 0.0, 4.4771]], "fractional_sites": [["Al", 0.0, 0.0, 0.6649], ["Al", 0.5, 0.5, 0.3351], ["Cu", 0.0, 0.5, 0.6675], ["Cu", 0.5, 0.0, 0.3325], ["Cu", 0.0, 0.2509, 0.1642], ["Cu", 0.0, 0.7491, 0.1642], ["Cu", 0.5, 0.2491, 0.8358], ["Cu", 0.5, 0.7509, 0.8358]]}, "notes_on_the_results": {"doubts": ["In HSE06 the program warned of a possible lower state, with a gap or unpaired spins, though true metals can get that warning too. None was searched for."]}, "run_times": ["r²SCAN relaxation of the crystal, with a search for lower electronic states, in our DFT code (8 atoms): 115 s on 16 vCPUs (AMD EPYC).", "r²SCAN Fermi sheets at 295 K, with their orbits in a magnetic field, in our DFT code, in which at least one calculation stopped for want of memory: 56 s on 16 vCPUs (AMD EPYC).", "r²SCAN Fermi sheets at 295 K, with their orbits in a magnetic field, in our DFT code (8 atoms): 73 s on 16 vCPUs (AMD EPYC).", "r²SCAN Fermi sheets at 0 K, with their orbits in a magnetic field, in our DFT code, 2 runs (8 atoms): 31 to 64 s each on 16 vCPUs (AMD EPYC).", "PBEsol Fermi sheets at 295 K, with their orbits in a magnetic field, in our DFT code, in which at least one calculation stopped for want of memory: 103 s on 16 vCPUs (AMD EPYC 9755).", "PBEsol Fermi sheets at 295 K, with their orbits in a magnetic field, in our DFT code (8 atoms): 85 s on 16 vCPUs (Intel Xeon).", "LAK Fermi sheets at 295 K, with their orbits in a magnetic field, in our DFT code, in which at least one calculation stopped for want of memory: 46 s on 16 vCPUs (AMD EPYC 9R45).", "LAK Fermi sheets at 295 K, with their orbits in a magnetic field, in our DFT code (8 atoms): 134 s on 16 vCPUs (Intel Xeon).", "HSE06 Fermi sheets at 295 K, with their orbits in a magnetic field, in our DFT code, in which at least one calculation stopped for want of memory: 267 s on 16 vCPUs (Intel Xeon).", "HSE06 Fermi sheets at 295 K, with their orbits in a magnetic field, in our DFT code (8 atoms): 149 s on 16 vCPUs (AMD EPYC 9755).", "r²SCAN phonons and their Hall coefficient, in our DFT code (8 atoms): 4,004 s on 32 vCPUs (Intel Xeon).", "r²SCAN Fermi sheets at 295 K, for the sum over their triangles, in our DFT code (8 atoms): 1,081 s on 16 vCPUs (Intel Xeon).", "PBEsol Fermi sheets at 295 K, for the sum over their triangles, in our DFT code (8 atoms): 29 s on 16 vCPUs (AMD EPYC).", "LAK Fermi sheets at 295 K, for the sum over their triangles, in our DFT code (8 atoms): 73 s on 16 vCPUs (AMD EPYC).", "HSE06 Fermi sheets at 295 K, for the sum over their triangles, in our DFT code (8 atoms): 95 s on 16 vCPUs (AMD EPYC)."]}